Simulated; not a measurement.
{"formula": "CsTl2InCl6", "space_group": "R-3", "property": "band gap", "method": {"name": "HSE06, without phonons or spin–orbit coupling, but for the values that name the coupling", "program": "dft"}, "notes": ["The change that spin–orbit coupling makes to the gap is from HSE06 made self-consistent with it.", "In our tests on five halides of Tl or Pb, HSE06's gap with the coupling was 0.4 to 1.0 eV narrower than the measured one.", "Coordinates of k are in the reciprocal axes of the conventional cell."], "caution": "The crystal's structure or ground state is in some doubt; see the notes after the results.", "structure": {"cell": {"a": 8.24, "c": 16.93}, "sites": [["Cs", "3a", 0, 0, 0], ["Tl", "6c", 0, 0, 0.2698], ["In", "3b", 0, 0, 0.5], ["Cl", "18f", 0.0161, 0.2562, 0.5872]], "relaxed_in": "r²SCAN+rVV10", "starting_structure": "a calculated one from the Alexandria database"}, "values": {"band_gap_eV": 4.77, "gap_type": "indirect", "valence_top_at": "zone-boundary point k = (0, 0, 1.5)", "conduction_bottom_at": "zone-boundary point k = (0, 0.5, 1)", "least_direct_gap_eV": 4.88, "least_direct_gap_at": "zone-boundary point k = (0, 0, 1.5)", "band_gap_with_spin_orbit_eV": 4.69, "gap_type_with_spin_orbit": "indirect, but nearly direct", "least_direct_gap_with_spin_orbit_eV": 4.7}, "ground_state": {"method": "r²SCAN+rVV10", "program": "dft", "energy_above_hull_meV_per_atom": 60, "band_gap_eV": 4.1, "band_gap_with_spin_orbit_eV": 4.01, "magnetic_order": "none"}, "notes_on_the_results": {"notes": ["The remaining notes are on the crystal's structure and ground state.", "The crystal's relaxation moved far from the starting structure.", "The crystal's relaxation began in space group R3 with 10 atoms in the primitive cell, and ended within 0.03 Å of the higher symmetry of space group R-3."], "on_the_method": {"known_error": "In our tests on ten ionic halides to which it gave 4 to 6 eV, HSE06 was 1.1 to 2.6 eV narrower than the measured band gap."}}, "run_times": {"this_property": ["HSE06 single point with band energies, 2 runs (10 atoms): 11 s (16 k-points, bands at 1 k-point) and 18 s (3×3×3 k-mesh, bands at 3 k-points) on 16 vCPUs (Intel Xeon).", "HSE06+SOC single point with band energies (10 atoms, 16 k-points, bands at 1 k-point): 60 s on 16 vCPUs (Intel Xeon).", "Together these used 24 vCPU-minutes."]}}